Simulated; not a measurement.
{"formula": "PrH2", "space_group": "Fm-3m", "property": "relaxed structure and ground state", "method": {"name": "r²SCAN+rVV10", "program": "our DFT code", "in_general": "The crystal is relaxed with density functional theory in our DFT code, a plane-wave PAW code, using r²SCAN+rVV10, with spin. That is r²SCAN, a meta-GGA functional, with the nonlocal rVV10 term for dispersion forces. DFT starts from a learned potential's guess (PET-MAD or PET-OMat) where that lies near the starting structure, and from the starting structure too where the guess goes far. A few collinear magnetic orders are tried wherever a moment survives, and the relaxation keeps the starting symmetry unless such an order lowers it. All this is at 0 K, for perfectly ordered crystals, without zero-point energy, spin–orbit coupling or a Hubbard U.", "caveats": ["Holding 4f in the core leaves false steps in formation energy. Beyond La's own error against measurement, our sesquioxides in plain r²SCAN are bound too weakly by 0.4 eV for each Pr, 0.25 for Nd and 0.1 for Sm, and too strongly by up to 0.1 for Tb to Er and 0.2 for Tm.", "The steps are smaller in alloys. The energy above competing phases mostly cancels these steps. A frozen 4f shell overstates the lanthanides' contraction. In our r²SCAN tests against measured cells, insulators' volumes were typically 2% too large with Pr or Nd and 1 to 2% too small with Dy to Tm, against 0.5% too large with Y, La or Lu.", "Our PAW files hold the 4f electrons of Pr in the core, as those of a trivalent ion, so its 4f moments and levels are left out unless a method treats that shell by name."]}, "notes": ["Pr is calculated as trivalent, with its 4f electrons held in the core, so their moment and levels are left out. Its PAW file is pslibrary's, regenerated by Quantum ESPRESSO 7.5's atomic code with an added f projector that was set by agreement with VASP.", "Holding 4f in the core leaves false steps in formation energy. Beyond La's own error against measurement, our sesquioxides in plain r²SCAN are bound too weakly by 0.4 eV for each Pr, 0.25 for Nd and 0.1 for Sm, and too strongly by up to 0.1 for Tb to Er and 0.2 for Tm. Gd's and Lu's, with 4f in the valence, are 0.15 and 0.2 too weak on that scale. The steps are smaller in alloys. The energy above competing phases mostly cancels these steps. A frozen 4f shell overstates the lanthanides' contraction. In our r²SCAN tests against measured cells, insulators' volumes were typically 2% too large with Pr or Nd and 1 to 2% too small with Dy to Tm, against 0.5% too large with Y, La or Lu."], "structure": {"cell": {"a": 5.541}, "sites": [["Pr", "4a", 0, 0, 0], ["H", "8c", 0.25, 0.25, 0.25]], "relaxed_in": "r²SCAN+rVV10", "starting_structure": "a measured one, of the deuterated compound, from the Crystallography Open Database", "before_relaxation": {"space_group": "Fm-3m", "cell": {"a": 5.491}, "sites": [["Pr", "4a", 0, 0, 0], ["H", "8c", 0.25, 0.25, 0.25]]}}, "values": {"volume_Å3_per_atom": 14.17, "density_g_per_cm3": 5.58, "formation_energy_eV_per_atom": -0.738, "band_gap_eV": 0.0, "magnetic_order_without_4f_moments": "none"}, "measured": ["Measured at an unlisted temperature: a = 5.491 Å (Arons and Cable, Solid State Communications 55, 835, 1985; COD 1537670). That crystal had deuterium in place of hydrogen. The relaxed volume is 2.8% larger."], "notes_on_the_results": {"notes": ["Relaxed PrH₂: space group Fm-3m, 3 atoms in the primitive cell, 14.17 Å³ per atom, 5.58 g/cm³", "Neighbours: Pr has 8 H at 2.40 Å and 12 Pr at 3.92 Å [PrH₈ cube]. H has 4 Pr at 2.40 Å.", "Formation energy: −0.738 eV per atom, from double hcp Pr (space group P6_3/mmc) and H₂ molecules.", "Magnetism: no moments. No lower state came from starting with parallel spins. Pr's 4f moment is left out, since its 4f electrons are held in the core.", "Band gap (r²SCAN+rVV10): none, so it is a metal. The density of states at the Fermi level, averaged over about 0.1 eV, is 0.26 per eV per atom."]}, "run_times": {"this_calculation": ["Our DFT code, r²SCAN+rVV10 single point, 4 runs (3 atoms): from 4 s (9×9×9 k-mesh, light settings) to 6 s (6×6×6 k-mesh, spin-polarised) on 4 vCPUs, summing to 19 s.", "Our DFT code, r²SCAN+rVV10 relaxation, 2 runs (3 atoms): 7 s (1,024 k-points, 5 steps) and 9 s (17×17×17 k-mesh, 4 steps) on 4 vCPUs (AMD EPYC).", "Our DFT code, r²SCAN+rVV10 single point with band energies (3 atoms, 1,024 k-points, bands at 177 k-points): 6 s on 4 vCPUs (Intel Xeon).", "Together these used 2.7 vCPU-minutes."]}}